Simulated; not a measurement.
{"formula": "Y2CoSn2", "space_group": "C2/m", "property": "Mössbauer parameters", "of": {"nucleus": "119Sn"}, "method": {"name": "r²SCAN", "program": "dft", "known_error": "In our tests its isomer shifts missed 27 measured ones by 0.12 mm/s on average, and its splittings were typically a quarter off, and too large for tin(II)."}, "notes": ["The parameters are for atoms at rest. Velocities are for the γ ray of 23.87 keV. The splitting has the sign of eQVzz, for the excited level's tabulated quadrupole moment Q of −132 mb (Stone, IAEA, INDC(NDS)-0833, 2021). A site's number counts its element's sites in the structure's order.", "The hyperfine field rests on the calculated magnetic order, leaves out its orbital and dipolar parts, and isn't given as a value. At Sb in Pd₂MnSb it was 15% too large (Phys. Rev. C 13, OSTI 7362589).", "The isomer shift is against CaSnO₃ or SnO₂, from the density at the nucleus by a straight line that is fitted to the measured shifts of 27 sites. How well it ranks similar crystals hasn't been tested.", "Spin–orbit coupling is left out, which can move the gradients at and beside Sn. In our tests it moved some heavy elements' by next to nothing, and Bi's in Bi₂Se₃ by over half.", "The gradients are those of the magnetic state, whose order, uneven filling of the orbitals or slight distortion can give a site a gradient or an asymmetry that the structure's symmetry forbids.", "The remaining notes are on the crystal's structure and ground state.", "r²SCAN puts the magnetic metals Cr, Fe and Co too low in energy beside many of their compounds, so one that has been made can seem unstable, most of all where that element is among its competing phases.", "r²SCAN can give a metal moments that are too large, or that the real one lacks, and can choose the wrong order."], "structure": {"cell": {"a": 10.976, "b": 4.382, "c": 10.911, "beta": 116.53}, "sites": [["Y", "4i", 0.0002, 0, 0.1691], ["Y", "4i", 0.1879, 0, 0.6222], ["Co", "4i", 0.2804, 0, 0.1708], ["Sn", "4i", 0.3377, 0, 0.9436], ["Sn", "4i", 0.4747, 0, 0.6195]], "relaxed_in": "r²SCAN", "starting_structure": "a calculated one from the Open Quantum Materials Database"}, "values": {"sites": {"Sn1": {"isomer_shift_mm_per_s": 1.78, "quadrupole_splitting_mm_per_s": -1.58, "Vzz_1e21_V_per_m2": 19.0, "asymmetry": 0.07, "Vzz_axis": "at 76° to its shortest bond (to Co)", "contact_hyperfine_field_T": null}, "Sn2": {"isomer_shift_mm_per_s": 1.79, "quadrupole_splitting_mm_per_s": -1.35, "Vzz_1e21_V_per_m2": 16.3, "asymmetry": 0.1, "Vzz_axis": "along c (towards a neighbouring Sn)", "contact_hyperfine_field_T": null}}, "mean_isomer_shift_mm_per_s": 1.78}, "ground_state": {"method": "r²SCAN", "program": "dft", "energy_above_hull_meV_per_atom": 62, "magnetic_order": "antiferromagnetic"}, "notes_on_the_results": {"notes": ["At Sn1 the calculation gives a contact hyperfine field of size 1.2 T.", "At Sn2 the calculation gives a contact hyperfine field of size 1.8 T.", "By Löwdin's projections, Sn1's valence shell holds 1.39 s and 3.13 p electrons, of which the p orbital along the axis of Vzz holds 0.91 electrons, and the two across it 1.11 each on average; Sn2's valence shell holds 1.34 s and 3.23 p electrons, of which the p orbital along the axis of Vzz holds 0.91 electrons, and the two across it 1.16 each on average. These counts move charge from anions to cations, so they compare only between sites with like neighbours, and to about 0.03 electron. In our tests such counts followed large changes of a gradient, but not always those of about 10%. In a few test crystals an s electron was worth about +3.6 mm/s of shift, and a p electron −0.4."]}, "run_times": {"this_property": ["r²SCAN single point with electric field gradients, 2 runs (20 atoms, spin-polarised): 3.8 min (200 k-points) and 11 min (462 k-points) on 16 vCPUs (AMD EPYC).", "r²SCAN single point (20 atoms, 200 k-points, spin-polarised): 4.0 min on 16 vCPUs (AMD EPYC).", "Together these used 5.1 vCPU-hours."]}}